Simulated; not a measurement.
{"formula": "Zn4CoO5", "space_group": "P3m1", "property": "effective masses", "method": {"name": "r²SCAN+U without spin–orbit coupling or phonons, as the bare bands' conductivity masses, averaged over each edge's carriers at 300 K", "program": "The DFT code and BoltzTraP2 26.3.1"}, "notes": ["A carrier's mass is the harmonic mean over directions.", "The distance to the next band is the least at one k-point, among the states within 0.1 eV of the edge.", "The masses are averaged over magnetic domains.", "The moments are held in their order, which a real crystal may have lost at 300 K. Another order, even of nearly the same energy, can halve or double a heavy mass.", "Values are capped at 50 mₑ. A heavier mass is only rough, and the interpolation's noise can make it far too light.", "The magnetic cell is 4 times as large as the crystal's primitive cell. That folds the bands, so the next band can be the same one, brought from another wavevector.", "These masses can depend strongly on the U, and with the same U two codes differed by a quarter in one of our tests. Real carriers in such a crystal may hop as small polarons, which are left out.", "The remaining notes are on the crystal's structure and ground state.", "A non-collinear magnetic order, of which none was calculated, may be lower.", "In our tests on oxides, the gap in r²SCAN with a U missed measured ones by 0.5 eV on average, and was about as often too wide as too narrow.", "r²SCAN+U can choose the wrong magnetic order, or give one to a crystal that really has none."], "caution": "Some of these results are doubtful; see the notes after them.", "structure": {"cell": {"a": 3.238, "c": 26.08}, "sites": [["Zn", "1a", 0, 0, 0], ["Zn", "1a", 0, 0, 0.2006], ["Zn", "1a", 0, 0, 0.4012], ["Zn", "1a", 0, 0, 0.6008], ["Zn", "1a", 0, 0, 0.8004], ["Zn", "1b", "1/3", "2/3", 0.501], ["Zn", "1b", "1/3", "2/3", 0.7006], ["Zn", "1b", "1/3", "2/3", 0.9002], ["Co", "1b", "1/3", "2/3", 0.1001], ["Co", "1b", "1/3", "2/3", 0.3008], ["O", "1a", 0, 0, 0.0757], ["O", "1a", 0, 0, 0.2764], ["O", "1a", 0, 0, 0.4772], ["O", "1a", 0, 0, 0.6767], ["O", "1a", 0, 0, 0.8763], ["O", "1b", "1/3", "2/3", 0.1767], ["O", "1b", "1/3", "2/3", 0.3774], ["O", "1b", "1/3", "2/3", 0.577], ["O", "1b", "1/3", "2/3", 0.7765], ["O", "1b", "1/3", "2/3", 0.9761]], "relaxed_in": "r²SCAN+U (U = 2.3 eV on Co)", "starting_structure": "a calculated one from the Materials Project"}, "values": {"electron_mass_mₑ": 0.25, "electron_masses_by_direction_mₑ": {"in the ab plane": 0.23, "along c": 0.31}, "electron_density_of_states_mass_mₑ": 0.24, "effective_density_of_conduction_states_at_300_K_per_cm3": 3e+18, "distance_to_the_next_conduction_band_of_its_spin_eV": 0.3, "hole_mass_mₑ": 6.7, "hole_masses_by_direction_mₑ": {"in the ab plane": 4.5, "along c": "over 50"}, "hole_density_of_states_mass_mₑ": 5.7, "effective_density_of_valence_states_at_300_K_per_cm3": 3.4e+20, "distance_to_the_next_valence_band_of_its_spin_eV": 0.0}, "ground_state": {"method": "r²SCAN+U", "program": "dft", "energy_above_hull_meV_per_atom": 2, "magnetic_order": "antiferromagnetic"}, "notes_on_the_results": {"notes": ["Holes: 4.48 mₑ in the ab plane and over 2500 along c, with a harmonic mean of 6.71. Their density-of-states mass, with all bands and valleys, is 5.71 mₑ. Two bands of one spin meet at the edge.", "The gap of these bands, 0.97 eV, is well under HSE06's, 1.88, but HSE06 can overstate the gaps of such compounds, so either may be the nearer.", "The remaining notes are on the crystal's structure and ground state.", "In its magnetic order, a distortion shifts atoms by up to 0.01 Å, which is averaged out in the structure that is given."], "on_the_method": {"known_error": "We have no test on magnets or on bands as narrow as its holes', whose masses depend strongly on the functional and the U, and whose real carriers often hop as small polarons."}}, "run_times": {"this_property": ["r²SCAN+U single point with band energies, 14 runs (80 atoms, 72 k-points, spin-polarised): from 4.6 min (bands at 1 k-point) to 15 min (bands at 83 k-points) on 16 vCPUs (AMD EPYC), summing to 2.2 h.", "BoltzTraP2, band interpolation and Boltzmann transport (80 atoms, 24 bands, 437 irreducible k-points): 11 s on 4 vCPUs (AMD EPYC).", "Together these used 36 vCPU-hours."]}}